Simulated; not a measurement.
{"formula": "HfZr9Sn2", "space_group": "P4/mmm", "property": "Bader charges", "method": {"name": "r²SCAN, with Bader's analysis of the density", "program": "our DFT code", "known_error": "In our tests on over 100 crystals, our DFT code's and VASP's mean charges of an element differed by 0.01 e in the median, and by about 0.3 e at most, in perchlorates, where our DFT code's match a calculation with all the electrons."}, "notes": ["Sites are numbered by element in the order of the structure's list, and are given only where an element's atoms differ by 0.05 e or more.", "A Bader charge is not an oxidation state: in a salt it's usually smaller, and in an alloy it also counts how the atoms share the space.", "Our own script averages the atoms' charges, and gives any maximum of the density on a bond between two like atoms of a non-metal or metalloid to those atoms.", "Electrons between the atoms, as in an electride, count as an atom's unless the density has a maximum there.", "The values leave out spin–orbit coupling."], "values": {"mean_charges_e": {"Hf": -0.25, "Zr": 0.4, "Sn": -1.68}, "charges_of_unlike_sites_e": {"Zr1": 0.37, "Zr2": 0.54, "Zr3": 0.54, "Zr4": 0.27}, "mean_basin_volumes_Å3": {"Hf": 24.2, "Zr": 20.6, "Sn": 31.0}}, "structure": {"cell": {"a": 4.427, "c": 13.867}, "sites": [["Hf", "1a", 0, 0, 0], ["Zr", "1c", 0.5, 0.5, 0], ["Zr", "2e", 0, 0.5, 0.5], ["Zr", "2h", 0.5, 0.5, 0.3375], ["Zr", "4i", 0, 0.5, 0.165], ["Sn", "2g", 0, 0, 0.3343]], "relaxed_in": "r²SCAN", "starting_structure": "a calculated one from the Alexandria database"}, "ground_state": {"method": "r²SCAN", "program": "our DFT code", "energy_above_hull_meV_per_atom": 47, "magnetic_order": "none"}, "run_times": {"this_property": ["Our DFT code, r²SCAN single point with Bader charges (12 atoms, 324 k-points): 94 s on 4 vCPUs (Intel Xeon)."]}}